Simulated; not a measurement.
{"formula": "EuInI3", "space_group": "Cmcm", "property": "magnetic ground state among collinear orders", "method": {"name": "r²SCAN+rVV10", "program": "dft", "known_error": "On compounds whose moments are Eu's in our tests, it told rightly whether a magnet has a net moment or is an antiferromagnet in 40 of 65, gave a net moment to 25 of the 51 antiferromagnets, and gave moments to all 6 that have no magnetic order. Its competing phases and elements may have used any of our builds. Put on one zero, their energies agreed within 0.13 meV per atom in nine of ten, but about one magnetic run in fifty ended in another state."}, "notes": ["The moments are spins alone, and a site's is that within a sphere whose radius is about 0.4 of its atom's shortest bond.", "The values with spin–orbit coupling rest on a further run, with no atom moved and the spins started along c. All the others leave it out.", "r²SCAN can make the volume of a compound of divalent Eu 5% too small.", "r²SCAN puts europium's filled 4f states too high, so the real gap may be much wider than r²SCAN's.", "With spin–orbit coupling a gap in r²SCAN+rVV10 is usually too narrow, so it needn't be nearer the real one than the gap without."], "caution": "Some of these results are doubtful; see the notes after them.", "values": {"magnetic_order": "ferromagnetic", "kind_of_order_is_decided_in_this_method": false, "net_moment_μB_per_formula_unit": 7.0, "magnetisation_T": 0.4, "site_moments_μB": {"Eu": 6.92}, "with_spin_orbit": {"sizes_of_spin_moments_μB": {"Eu": 6.9}, "net_spin_moment_μB_per_formula_unit": 6.98}, "without_it_on_the_same_k_points": {"sizes_of_spin_moments_μB": {"Eu": 6.92}, "net_spin_moment_μB_per_formula_unit": 7.0}, "list_of_orders": [{"order": "parallel spins", "energy_meV_per_magnetic_atom": 0}, {"order": "spins opposed in none of the Eu–Eu pairs at 4.65 Å, none at 5.88 Å and all at 7.84 Å", "energy_meV_per_magnetic_atom": 0.0}, {"order": "spins opposed in none of the Eu–Eu pairs at 4.65 Å, half at 5.88 Å and none at 7.84 Å", "energy_meV_per_magnetic_atom": 0.4}, {"order": "spins opposed in none of the Eu–Eu pairs at 4.65 Å, half at 5.88 Å and all at 7.84 Å", "energy_meV_per_magnetic_atom": 0.4}, {"order": "spins opposed in all of the Eu–Eu pairs at 4.65 Å, none at 5.88 Å and half at 7.84 Å", "energy_meV_per_magnetic_atom": 2.8}]}, "structure": {"cell": {"a": 4.648, "b": 14.97, "c": 11.763}, "sites": [["Eu", "4a", 0, 0, 0], ["In", "4c", 0, 0.2514, 0.25], ["I", "4c", 0, 0.9163, 0.25], ["I", "8f", 0, 0.3576, 0.5591]], "relaxed_in": "r²SCAN+rVV10", "starting_structure": "a calculated one, made by putting other elements into a structure from the Materials Project or the Crystallography Open Database and relaxing it with the learned potential PET-OMat"}, "ground_state": {"method": "r²SCAN+rVV10", "program": "dft", "energy_above_hull_meV_per_atom": 20}, "notes_on_the_results": {"notes": ["By their coarse meshes of k-points, the list's energies can be several meV off.", "The magnetic order is undecided, since the lowest states are too close to rank with confidence. One of them has opposed spins and no net moment, and the values are for another.", "This is the lowest state found from ten collinear starts. The list's distances and energies, per Eu, are from rougher runs with fewer k-points, on the structure relaxed from parallel spins. With the full k-points, and relaxed only where that promised a gain, the best other state lies 0.1 meV per Eu higher. The gap depends on the order: in r²SCAN+rVV10 and on the same k-points, another state, with opposed spins and no net moment, has a gap that is 0.10 eV wider. In the rougher runs, an opposed order at +3.4 meV per Eu has a gap in r²SCAN+rVV10 that is 0.16 eV wider than parallel spins'. The list leaves out further states, from +0.7 up."]}}